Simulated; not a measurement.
{"formula": "Y4Cu3Ga", "space_group": "R-3m", "property": "plasma frequency and Fermi velocity", "method": {"name": "r²SCAN", "program": "The DFT code and BoltzTraP2 26.3.1", "known_error": "In our tests on 28 metals, its plasma frequencies missed the measured ones by 13% in the median and were mostly too high, most of all in the magnets Fe and FeSn, at 1.7 and 2.6 times the measured."}, "notes": ["BoltzTraP2 interpolated the bands from 132 irreducible k-points. The sums over the Fermi surface are at 300 K, without spin–orbit coupling. The plasma frequency is Drude's, unscreened. All electrons are taken to have one mean free path λ, which isn't calculated. Correlations that make electrons heavier are left out."], "structure": {"cell": {"a": 4.934, "c": 24.27}, "sites": [["Y", "6c", 0, 0, 0.1225], ["Y", "6c", 0, 0, 0.3728], ["Cu", "3a", 0, 0, 0], ["Cu", "6c", 0, 0, 0.2488], ["Ga", "3b", 0, 0, 0.5]], "relaxed_in": "r²SCAN", "starting_structure": "a calculated one from the Alexandria database"}, "values": {"plasma_frequency_eV": 3.62, "rms_fermi_velocity_1e5_m_per_s": 4.18, "resistivity_times_mean_free_path_1e-16_ohm_m2": 16.9, "lowest_plasma_frequency_eV": 3.54, "highest_plasma_frequency_eV": 3.79, "resistivity_times_mean_free_path_along_best_axis_1e-16_ohm_m2": 15.5, "resistivity_times_mean_free_path_along_worst_axis_1e-16_ohm_m2": 17.7}, "ground_state": {"method": "r²SCAN", "program": "dft", "energy_above_hull_meV_per_atom": 39, "magnetic_order": "none"}, "notes_on_the_results": {"notes": ["The plasma frequency is 3.54 eV in the ab plane and 3.79 along c, with a root mean square of 3.62. On their own k-mesh, these sums have 0.61 states per eV and atom at the Fermi level.", "The resistivity times λ is 17.7 × 10⁻¹⁶ Ω m² in the ab plane and 15.5 along c, with a harmonic mean of 16.9."]}, "run_times": {"this_property": ["r²SCAN single point with band energies, 2 runs (8 atoms, 256 k-points): 19 s (bands at 58 k-points) and 21 s (bands at 132 k-points) on 4 vCPUs (AMD EPYC).", "r²SCAN single point with band energies (8 atoms, 256 k-points, bands at 320 k-points): 12 s on 16 vCPUs (AMD EPYC).", "BoltzTraP2, band interpolation and Boltzmann transport, 2 runs (8 atoms, 5 bands): 4 s (58 irreducible k-points) and 5 s (132 irreducible k-points) on 4 vCPUs (AMD EPYC).", "Together these used 6.5 vCPU-minutes."]}}